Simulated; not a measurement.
{"formula": "Tm(SeO3)F", "space_group": "P2_1/c", "property": "lattice thermal conductivity", "of": {"temperature_K": 300}, "method": {"name": "the phonons' Boltzmann equation with three-phonon, four-phonon and isotope scattering, and wave-like tunnelling between branches, on forces from r²SCAN", "program": "Our DFT code, phono3py 4.13 and FourPhonon 1.3, with our own scripts for the force constants", "known_error": "In our test of r²SCAN near 300 K on 44 crystals that are bonded in three dimensions, it lay typically 13% above single crystals' measured values and 50% above polycrystals', and one in ten was off by a factor of 2."}, "notes": ["The crystal is taken as perfectly ordered, and any mixing of its elements on one kind of site, as in a solid solution, would usually lower the conductivity, and greatly if their masses differ widely.", "The conductivity is a mean over directions, for the perfect lattice as it is at 0 K, whether or not that survives to this temperature.", "The force constants were fitted to the forces in 70 randomly displaced supercells, with Born charges found by perturbation theory in our DFT code with r²SCAN.", "The strongest bonds set the cubic forces' share, which says little of a loosely held atom.", "The carriers' medians are weighted by the heat that each mode carries, and that of the free path needn't be the product of the other two. These medians follow whichever modes still carry the heat, so more scattering can raise them.", "Branches are counted from the lowest at each wavevector.", "The phonons' mesh has 245 wavevectors, and a listed mode's share of the heat is that of all its equivalent wavevectors together. The modes nearest Γ also stand for the longer waves that the mesh misses, so their shares, and those of the lowest frequencies, depend on the mesh.", "Tunnelling between branches is in the conductivity, and is left out of the shares of the heat and of the medians.", "The 4f levels of Tm, which scatter phonons and hold heat in a real crystal, are left out.", "Wavevectors q are in the reciprocal axes of the conventional cell.", "Our tests of these vibrations against measurement had no crystal with a partly filled 4f shell in the core.", "The remaining notes are on the crystal's structure and ground state.", "Tm is calculated as trivalent, with its 4f electrons held in the core, so their moment and levels are left out. Its PAW file is pslibrary's, regenerated with an added f projector that was set by agreement with VASP.", "Tm's empty 4f level may really lie below the conduction band, and narrow the gap.", "The gap in r²SCAN is usually too narrow, unless a real 4f level lies inside it."], "values": {"conductivity_W_per_m_K": 2.8, "conductivity_by_axis_W_per_m_K": {"a": 3.5, "b": 2.5, "c": 2.6}, "principal_conductivities_W_per_m_K": [2.4, 2.5, 3.5], "isotopically_pure_conductivity_W_per_m_K": 2.8, "conductivity_in_100_nm_grains_W_per_m_K": 2.1, "conductivity_by_axis_within_one_100_nm_grain_W_per_m_K": {"a": 2.5, "b": 2.0, "c": 2.0}, "frequency_below_which_heat_is_carried_in_100_nm_grains_cm-1": {"50%": 57, "90%": 224}, "percent_of_heat_by_the_lowest_three_branches_in_100_nm_grains": 63, "lattice_thermal_diffusivity_mm2_per_s": 1.1, "isochoric_heat_capacity_MJ_per_m3_K": 2.51, "heat_carriers": {"median_free_path_nm": 26, "median_speed_km_per_s": 2.3, "median_lifetime_ps": 8.8, "percent_of_heat_capacity_that_carries_half_the_heat": 0.69}, "frequency_below_which_heat_is_carried_cm-1": {"50%": 50, "90%": 158}, "percent_of_heat_by_frequency_cm-1": {"0 to 50": 49, "50 to 100": 33, "100 to 150": 7, "150 to 200": 2, "200 to 250": 2, "250 to 300": 1, "300 to 350": 1, "over 350": 5}, "percent_of_heat_by_branch": {"1": 28, "2": 22, "3": 23, "4": 3, "5": 3, "6": 1, "7 to 72": 20}, "modes_that_carry_the_most_heat": [{"branch": 3, "at": "q = (1/7, 0, 0)", "equivalent_wavevectors": 2, "frequency_cm-1": 41, "speed_km_per_s": 5.2, "lifetime_ps": 22, "percent_of_heat": 4.2}, {"branch": 3, "at": "q = (1/7, 1/7, 0)", "equivalent_wavevectors": 4, "frequency_cm-1": 47, "speed_km_per_s": 4.6, "lifetime_ps": 14, "percent_of_heat": 3.8}, {"branch": 1, "at": "q = (0, 1/7, 0)", "equivalent_wavevectors": 2, "frequency_cm-1": 18, "speed_km_per_s": 2.5, "lifetime_ps": 72, "percent_of_heat": 3.0}, {"branch": 1, "at": "q = (1/7, 0, 0)", "equivalent_wavevectors": 2, "frequency_cm-1": 17, "speed_km_per_s": 2.3, "lifetime_ps": 79, "percent_of_heat": 2.9}, {"branch": 2, "at": "q = (1/7, 0, 0)", "equivalent_wavevectors": 2, "frequency_cm-1": 20, "speed_km_per_s": 2.6, "lifetime_ps": 58, "percent_of_heat": 2.8}, {"branch": 1, "at": "q = (0, 0, 1/5)", "equivalent_wavevectors": 2, "frequency_cm-1": 21, "speed_km_per_s": 2.1, "lifetime_ps": 61, "percent_of_heat": 2.7}, {"branch": 1, "at": "q = (0, 1/7, 1/5)", "equivalent_wavevectors": 4, "frequency_cm-1": 27, "speed_km_per_s": 2.2, "lifetime_ps": 33, "percent_of_heat": 2.5}, {"branch": 3, "at": "q = (1/7, 0, −1/5)", "equivalent_wavevectors": 2, "frequency_cm-1": 53, "speed_km_per_s": 4.5, "lifetime_ps": 13, "percent_of_heat": 2.1}], "heat_capacity_weighted_anharmonic_linewidth_percent_of_frequency": 2.3, "cubic_forces_at_classical_thermal_displacements_percent_of_harmonic": 15, "four_phonon_percent_of_heat_carrying_phonons_scattering": 6, "tunnelling_percent_of_conductivity": 11}, "structure": {"cell": {"a": 6.498, "b": 6.839, "c": 7.062, "beta": 98.35}, "sites": [["Tm", "4e", 0.1368, 0.1415, 0.3249], ["Se", "4e", 0.3534, 0.6193, 0.2902], ["O", "4e", 0.1744, 0.0306, 0.6481], ["O", "4e", 0.1775, 0.6919, 0.7793], ["O", "4e", 0.4814, 0.185, 0.3612], ["F", "4e", 0.162, 0.1194, 0.0258]], "relaxed_in": "r²SCAN", "starting_structure": "a calculated one from the Materials Project"}, "ground_state": {"method": "r²SCAN", "program": "our DFT code", "energy_above_hull_meV_per_atom": 0, "magnetic_order_without_4f_moments": "none"}, "notes_on_the_results": {"notes": ["The direction of the lowest principal value lies 15° from the normal to a and b.", "The conductivity would be 6% higher without four-phonon scattering, and unchanged in the relaxation-time approximation.", "Our own correction for the longest sound waves, which phono3py's mesh samples poorly, gives 15% of the conductivity.", "The grains' walls are taken to scatter every phonon. The conductivity in grains includes 0.30 W/(m K) of tunnelling, which was calculated again with the walls' scattering added to the modes' widths. The values by axis within one grain include tunnelling.", "Tunnelling isn't calculated again for the mean values without four-phonon scattering and with one isotope of each element, but is held at 0.30 W/(m K).", "By the fitted force constants, the lowest optical mode at Γ is 63 cm⁻¹, moving the atoms mostly along a, with 57% of its kinetic energy on Tm, 29% on Se and 12% on O; and the lowest mode of the waves that double the cell, at q = (1/2, 0, 0), is 43 cm⁻¹, moving the atoms mostly along b, with 65% of its kinetic energy on Tm, 14% on Se and 12% on O. A mode can be low because its atoms are heavy, so these shares needn't show which atom is held most loosely.", "A separate calculation of its harmonic spectrum, by frozen waves, found no imaginary mode at its own wavevectors."]}, "run_times": {"this_property": ["Drawing of randomly displaced supercells: 3 s on 4 vCPUs (Intel Xeon).", "Our DFT code, r²SCAN single point, 74 runs: from 9 s (72 atoms, 4 k-points) to 46 s (120 atoms, 2×2×2 k-mesh) on 16 vCPUs (AMD EPYC), summing to 24 min.", "Our DFT code, r²SCAN DFPT permittivity and Born charges with their ground state (24 atoms, 36 k-points): 2.6 min on 16 vCPUs (AMD EPYC).", "phono3py and FourPhonon, phonon Boltzmann transport with three-phonon scattering and randomly sampled four-phonon processes, after a fit of force constants to given forces (24 atoms, 245 three-phonon q-points): 6.5 min on 16 vCPUs (AMD EPYC).", "Together these used 8.8 vCPU-hours."]}}